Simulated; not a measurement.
{"material": "amorphous Ge₁₃Se₇₃Te₁₄", "family": "selector and phase-change alloys", "design": {"base": "Se", "second": "Te", "second_percent": 14, "third": "Ge", "third_percent": 13, "fourth": null, "fourth_percent": 0}, "nominal_atomic_percent": {"Ge": 13.0, "Se": 73.0, "Te": 14.0}, "method": "One cell of this glass, which learned potentials quenched from the melt and DFT then relaxed. One cell's values scatter about the glass's. The melts were cooled under a load, which was chosen to bring six trial glasses near their measured densities. So fast a quench leaves more disorder than a real glass has, and the composition may really crystallise or unmix. VASP then calculated the cells in r²SCAN+rVV10 at one k-point, without spin. A cell counts as relaxed if no force is over 0.15 eV/Å. A learned potential proposes how the ions follow a strain or a field, and directions in which it slides are pinned. That can leave one cell's modulus a fifth too high. The moduli are Voigt's averages, an upper bound. Neighbours are counted within 0.4 Å of the sum of their covalent radii but not across four-membered rings, and their means are over the atoms. The mean bond length averages each kind of bond's median. The formation energy is from the elements' crystals and molecules, whose runs had their own cutoff and k-meshes, with no correction. The electrons' responses are plain r²SCAN's. The spectrum is of independent electrons on a finer mesh, with the empty bands raised by HSE06's shift. Tauc's line is fitted where α is 100,000 to 400,000 per cm. The index is at 1550 nm, from that spectrum alone. The index leaves out the defects' absorption, below the Tauc gap or under 0.25 eV in r²SCAN. A nearly gapless cell's index can be a fifth from the others'.", "check_against_measurements": {"summary": "Against measurements on chalcogenide films and glasses, this method's mean error, and its root-mean-square error in a change, were: density 3% low and 4% (32 cases, and 1 with no value); Young's modulus 14% low and 20% (32 cases); index 7% high and 11% (18 cases); dielectric constant κ 4% high and 24% (8 cases, and 2 with no value); Tauc gap 22% low and 29% (27 cases). Over amorphous materials of all sorts, they were 1% high and 2% for 50 bond lengths, and 1% high and 13% for 53 coordination numbers. Between like materials the Tauc gap did no better than predicting no change. There were too few cases to judge dielectric constant κ. No formation energy or thermal conductivity was compared.", "properties": {"density": {"bar": "met", "least_change_taken_as_resolved": "10%"}, "Young's modulus": {"bar": "missed, with an error in a change of 20%, against a bar of 13% and 44% for predicting no change", "least_change_taken_as_resolved": "22%"}, "refractive index": {"bar": "missed, with an error in a change of 11%, against a bar of 3.5% and 22% for predicting no change", "least_change_taken_as_resolved": "13%"}, "mean bond length": {"bar": "missed, with an error in a change of 2.7% among films, against a bar of 2% and 22% for predicting no change", "least_change_taken_as_resolved": "4%"}, "mean coordination number": {"bar": "missed, with an error in a change of 13% (15% among films), against a bar of 10% and 69% for predicting no change", "least_change_taken_as_resolved": "17%"}}, "failed": {"Tauc gap, between like materials": "an error in a change of 29%, against a bar of 9% and 24% for predicting no change"}}, "atoms_in_the_cell": {"Ge": 13, "Se": 73, "Te": 14}, "density_g_per_cm3": 4.468, "youngs_modulus_gpa": 12.562, "mean_coordination": 2.3, "mean_bond_length_angstrom": 2.432, "formation_energy_ev_per_atom": -0.025, "static_dielectric_constant": 11.081, "refractive_index": 2.903, "tauc_gap_ev": 1.197, "bulk_modulus_gpa": 11.664, "shear_modulus_gpa": 4.756, "electronic_dielectric_constant": 8.028, "hse06_gap_between_levels_at_gamma_ev": 1.191, "failures": [], "structure_from_the_learned_potential": {"cubic_cell_side_angstrom": 14.702, "positions_angstrom": {"Ge": [[7.451, 6.287, 13.994], [2.413, 1.464, 3.666], [12.192, 1.459, 14.375], [5.554, 11.408, 2.583], [5.526, 0.309, 2.043], [2.622, 10.462, 11.945], [13.023, 3.316, 11.405], [6.921, 1.458, 7.623], [5.657, 9.715, 5.805], [2.121, 4.524, 5.656], [1.068, 7.823, 4.504], [6.32, 2.983, 14.6], [9.638, 14.558, 9.509]], "Se": [[4.058, 9.621, 7.522], [1.096, 0.915, 5.572], [2.425, 6.352, 8.782], [10.245, 0.869, 0.977], [5.44, 8.136, 4.016], [13.204, 9.3, 12.092], [6.784, 2.298, 2.122], [5.743, 3.569, 10.665], [9.686, 5.458, 3.096], [13.513, 14.274, 13.842], [9.129, 9.295, 12.608], [12.676, 13.872, 7.818], [14.451, 8.182, 6.483], [9.17, 12.442, 8.518], [2.931, 6.763, 5.618], [5.798, 1.002, 13.389], [11.989, 0.064, 9.912], [7.908, 9.649, 6.648], [9.382, 7.726, 14.334], [9.416, 13.867, 4.816], [9.247, 1.657, 8.023], [11.864, 10.18, 8.061], [1.072, 1.289, 9.71], [4.328, 0.081, 4.039], [1.09, 11.595, 13.35], [6.432, 6.871, 11.888], [10.426, 6.501, 10.041], [1.616, 9.999, 9.852], [2.913, 3.563, 7.697], [8.341, 5.657, 7.395], [12.405, 12.648, 0.654], [10.082, 11.65, 4.521], [6.18, 4.938, 7.036], [8.281, 4.064, 13.818], [3.413, 3.358, 11.152], [10.892, 7.455, 6.224], [6.277, 14.053, 6.756], [1.248, 0.819, 1.703], [13.653, 3.17, 0.536], [10.48, 2.09, 2.948], [4.062, 0.369, 0.158], [11.148, 2.247, 12.38], [1.103, 13.738, 10.181], [11.255, 0.62, 4.643], [3.687, 11.556, 1.14], [5.817, 1.404, 9.765], [6.386, 2.897, 5.838], [12.337, 5.667, 8.793], [2.829, 13.768, 11.838], [14.39, 12.887, 3.767], [0.342, 2.124, 11.846], [6.884, 9.411, 2.594], [12.007, 8.964, 2.506], [0.019, 9.535, 13.905], [4.324, 12.028, 11.344], [14.169, 11.643, 1.717], [3.405, 8.614, 13.252], [4.43, 4.428, 14.515], [8.847, 4.908, 9.678], [5.695, 8.932, 12.714], [12.308, 3.379, 9.12], [8.382, 0.01, 11.537], [6.851, 12.74, 8.616], [13.977, 0.31, 2.961], [13.549, 11.769, 8.346], [13.284, 5.517, 12.183], [7.024, 13.156, 1.861], [2.884, 1.214, 7.062], [4.97, 11.765, 4.869], [0.402, 6.764, 2.581], [1.733, 10.037, 4.031], [2.965, 3.759, 3.593], [14.479, 4.577, 6.149]], "Te": [[12.269, 5.999, 3.085], [0.059, 8.073, 10.461], [2.487, 9.355, 1.646], [7.975, 11.347, 13.666], [10.233, 10.698, 2.066], [8.911, 7.372, 4.657], [13.289, 3.569, 4.185], [5.016, 7.686, 8.896], [5.553, 6.318, 1.087], [7.526, 9.128, 9.11], [12.43, 5.328, 14.65], [9.895, 13.191, 12.967], [2.521, 5.693, 11.235], [12.428, 9.475, 5.578]]}}, "structure_relaxed_by_dft": {"cubic_cell_side_angstrom": 14.671, "positions_angstrom": {"Ge": [[7.467, 6.274, 13.863], [2.268, 1.377, 3.678], [12.324, 1.503, 14.554], [5.483, 11.435, 2.565], [5.401, 0.337, 1.921], [2.618, 10.396, 11.921], [13.457, 3.143, 11.407], [6.995, 1.702, 7.616], [5.601, 9.779, 5.804], [1.932, 4.456, 5.63], [1.041, 7.77, 4.528], [6.214, 3.042, 14.495], [9.653, 14.561, 9.547]], "Se": [[3.915, 9.632, 7.447], [1.096, 0.854, 5.682], [2.012, 6.23, 8.672], [10.26, 0.994, 1.036], [5.381, 8.186, 4.026], [13.109, 9.457, 12.141], [6.784, 2.251, 1.987], [5.329, 3.898, 10.534], [9.603, 5.645, 2.667], [13.396, 14.164, 13.839], [9.102, 9.279, 12.418], [12.767, 13.909, 7.882], [14.265, 8.188, 6.384], [9.159, 12.508, 8.434], [2.882, 6.667, 5.603], [5.549, 1.14, 13.2], [12.012, 14.653, 9.986], [7.824, 9.582, 6.725], [9.46, 7.653, 14.072], [9.463, 13.408, 4.674], [9.289, 1.813, 8.205], [11.67, 10.302, 7.626], [1.385, 1.161, 9.501], [4.304, 0.162, 3.986], [1.148, 11.638, 13.295], [6.356, 6.884, 11.822], [10.752, 6.333, 10.519], [1.588, 10.055, 9.802], [2.901, 3.549, 7.625], [8.541, 5.906, 7.842], [12.324, 12.543, 0.637], [9.939, 11.076, 4.272], [6.437, 5.196, 7.216], [8.214, 4.02, 13.653], [3.276, 3.415, 11.532], [10.945, 7.479, 5.798], [6.415, 14.294, 6.641], [1.08, 0.546, 1.796], [13.813, 3.087, 0.865], [10.396, 2.046, 3.108], [3.892, 0.484, 0.071], [11.465, 2.601, 12.593], [1.431, 13.529, 9.703], [11.12, 0.374, 4.72], [3.599, 11.519, 1.126], [5.457, 1.736, 9.457], [6.736, 3.239, 5.859], [12.395, 5.605, 8.917], [3.024, 13.614, 11.516], [14.136, 12.711, 3.888], [0.495, 1.565, 11.773], [6.8, 9.433, 2.569], [12.464, 8.707, 2.196], [0.063, 9.587, 13.896], [4.464, 11.779, 11.305], [14.09, 11.586, 1.775], [3.314, 8.489, 13.213], [4.419, 4.6, 14.589], [8.912, 5.016, 10.082], [5.6, 8.92, 12.726], [12.535, 3.301, 9.205], [8.422, 0.121, 11.57], [6.84, 12.893, 8.482], [13.79, 0.215, 3.129], [13.412, 11.695, 8.304], [14.27, 5.232, 12.217], [6.924, 13.17, 1.754], [3.029, 1.205, 7.002], [5.004, 11.862, 4.862], [0.344, 6.656, 2.613], [1.68, 9.984, 4.0], [2.67, 3.701, 3.519], [14.291, 4.673, 6.178]], "Te": [[12.217, 5.969, 3.146], [14.517, 8.267, 10.379], [2.47, 9.288, 1.614], [8.0, 11.28, 13.677], [10.338, 10.088, 1.913], [8.796, 7.204, 4.603], [12.875, 3.386, 4.52], [5.006, 7.839, 8.889], [5.756, 6.371, 1.153], [7.281, 9.354, 9.213], [12.224, 5.048, 0.464], [9.81, 13.232, 13.03], [1.953, 5.731, 11.11], [12.513, 9.686, 5.214]]}}, "run_times": ["melt and quench on a learned NEP in LAMMPS, and an anneal on PET-MAD-S 1.6, 6 runs (100 atoms): 1,219 to 1,499 s each on 4 vCPUs (AMD EPYC).", "r²SCAN+rVV10 relaxation in VASP, 6 runs (100 atoms): 1,253 to 3,045 s each on 16 vCPUs (AMD EPYC, Intel Xeon).", "r²SCAN response to a field in VASP, with no result: 108 s on 16 vCPUs (AMD EPYC).", "r²SCAN+rVV10 elastic constants in VASP, 6 runs (100 atoms): 961 to 1,329 s each on 16 vCPUs (AMD EPYC, Intel Xeon).", "HSE06 levels in VASP, 4 runs (100 atoms): 209 to 240 s each on 16 vCPUs (AMD EPYC).", "r²SCAN optical spectrum in VASP, 4 runs (100 atoms): 510 to 872 s each on 16 vCPUs (AMD EPYC, Intel Xeon).", "r²SCAN response to a field in VASP, 3 runs (100 atoms): 2,531 to 3,423 s each on 16 vCPUs (AMD EPYC).", "r²SCAN+rVV10 force constants in VASP, 3 runs (100 atoms): 779 to 1,189 s each on 16 vCPUs (AMD EPYC)."]}